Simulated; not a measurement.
{"formula": "Rb3La3HfS8", "space_group": "R-3m", "property": "Bader charges", "method": {"name": "r²SCAN+rVV10, with Bader's analysis of the density", "program": "our DFT code", "known_error": "In our tests on over 100 crystals, our DFT code's and VASP's mean charges of an element differed by 0.01 e in the median, and by about 0.3 e at most, in perchlorates, where our DFT code's match a calculation with all the electrons."}, "notes": ["A Bader charge is not an oxidation state: in a salt it's usually smaller, and in an alloy it also counts how the atoms share the space.", "Our own script averages the atoms' charges, and gives any maximum of the density on a bond between two like atoms of a non-metal or metalloid to those atoms.", "The values leave out spin–orbit coupling.", "The remaining notes are on the crystal's structure and ground state.", "The gap in r²SCAN+rVV10 is typically 20 to 30% too narrow, by our tests."], "values": {"mean_charges_e": {"Rb": 0.81, "La": 1.92, "Hf": 2.28, "S": -1.31}, "mean_basin_volumes_Å3": {"Rb": 28.3, "La": 21.6, "Hf": 12.7, "S": 34.4}}, "structure": {"cell": {"a": 8.309, "c": 23.145}, "sites": [["Rb", "9d", 0.5, 0, 0.5], ["La", "9e", 0.5, 0, 0], ["Hf", "3a", 0, 0, 0], ["S", "6c", 0, 0, 0.2659], ["S", "18h", 0.1501, 0.8499, 0.062]], "relaxed_in": "r²SCAN+rVV10", "starting_structure": "a calculated one from the Alexandria database"}, "ground_state": {"method": "r²SCAN+rVV10", "program": "our DFT code", "energy_above_hull_meV_per_atom": 34, "magnetic_order": "none"}, "notes_on_the_results": {"notes": ["The basins leave out 5% of the cell, where the density is under 0.001 electrons per bohr³."]}, "run_times": {"this_property": ["Our DFT code, r²SCAN+rVV10 single point with Bader charges (15 atoms, 108 k-points): 61 s on 4 vCPUs (Intel Xeon)."]}}